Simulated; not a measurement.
{"title": "On LaCl₃(10-10), one La atom takes 1 acnac in exchange for the surface's halide", "sort": "ligand exchange", "process": "A model of a step in thermal atomic layer etching. Materials and reagents are varied systematically, so this pair needn't be a known or workable etch.", "surface": "LaCl₃(10-10). The reacting atom is one of the top La atoms, chosen for its low coordination. It starts with 8 Cl as neighbours, of which no Cl is terminal.", "notation": "Each energy is that of its equation's right side less the left, so it's negative where energy is released. What isn't in square brackets is a gas. acnac is 4-iminopent-2-en-2-olate.", "series": [{"series": "On chlorides, heavier halides and chlorinated surfaces, a metal atom takes 1 acnac in exchange for the surface's halide", "what_changes": "the surface", "here": "LaCl₃(10-10)"}, {"series": "On LaCl₃(10-10), one La atom takes 1 of an anionic ligand in exchange for the surface's halide", "what_changes": "the ligand", "here": "acnac"}, {"series": "On LaCl₃(10-10), one La atom takes one acnac after another", "what_changes": "their number", "here": 1}], "method": {"slab": "The slab was cut from the crystal, at r²SCAN+rVV10's lattice, as a stoichiometric and nonpolar one whose ending the learned potential PET-MAD chose. Both its sides were relaxed in r²SCAN+rVV10 before its lowest atoms were held. For this record DFT relaxed all but the 24 held atoms of the slab's 96 (La₂₄Cl₇₂), in a periodic cell of 14.92 by 15.09 Å at 60° (1.96 nm²) that is 32.5 Å high.", "dft": "Plane-wave PAW DFT in our DFT code, with a cutoff of 570 eV (around which the plane waves fade out), the Γ point alone, Gaussian smearing of 0.02 eV and a dipole correction. Each gas is one molecule in a box, at the same cutoff. Structures were converged on r²SCAN+rVV10's own forces, to 0.03 eV/Å unless a doubt says otherwise, by our optimiser, in which a learned potential only chooses the next point. Each energy is then a single point with a search for lower electronic states, magnetic ones included. The values in HSE06-D3(BJ), rev-vdW-DF2, RPBE and ωB97M-V are such single points on r²SCAN+rVV10's structures, and not those methods' own minima or saddles. RPBE has no dispersion term, so can put a state that dispersion binds, as it does a large adsorbed molecule, far too high.", "search": "Each changed surface was searched with the potential PET-MAD-S 1.6, learned from r²SCAN without spin, with D3(BJ) added, in 144 to 480 relaxations from random starts, short hot dynamics, ligands placed anew and hops of anions. Only forms in which every ligand is whole and bonded to the reacting atom, and no other metal atom has moved by over 1.6 Å, were counted. Those counts include a deeper search, from new starts and with more moves of anions, for the surface without its La atom and 3 Cl. The vacancy was also searched without the limit on moves, which gained 0.1 eV at most. Molecules' shapes and spins were searched with the learned potential OrbMol-v2. DFT relaxed the lowest one or few of each, and its own lowest is given. A lower form may exist.", "crystal": "The bulk crystal is LaCl₃ in the space group P6_3/m, relaxed in r²SCAN+rVV10, with a 4×4×5 mesh of k-points."}, "known_errors": ["This sort missed our check against the temperatures at which chlorosilanes and TiCl₄ begin to etch fluoride powders, which tests only an order. Over 17 cases, the energy of an atom's whole removal from one flat face in r²SCAN+rVV10 put 28 of 38 like pairs (74%) in the measured order, where the mark was 75% and chance gives 50%. Those cases rest on seven slabs, and no other ligand or sort of surface was tested.", "A search with twice the effort and another seed led DFT to a form of one of the changed surfaces over 0.1 eV lower in 11 of 46 repeated cases (by up to 1.33 eV). Those repeats were made without any deeper search. On halides, slabs with 1.5 to 2.1 times the atoms changed 12 cases' energies by 0.076 eV on average (2.1% of their mean size), and by at most 0.22. VASP, on the same structures and where it found the same total moments, changed 26 cases' energies by 0.035 eV on average (1.3% of their mean size), and by at most 0.18. A finer k-mesh changed 24 cases' energies by 0.007 eV on average (0.2% of their mean size), and by at most 0.08.", "With two or more ligands on the atom, one search alone can miss a far lower form. ", "Molecules and crystals passed our check of the changes between like cases, against measured or tabulated enthalpies, which include the vibrations that these energies lack. r²SCAN+rVV10's mean errors, with their shares of the enthalpies' mean size, were 0.17 eV (5%) for 19 sublimations of halides, 0.10 eV (9%) for 13 gaseous dimers and adducts, 0.31 eV (33%) for 9 gas reactions that each exchange two to four F for Cl (half of it from InF₃ alone) and 0.33 eV (35%) for 4 reactions that form gaseous acetylacetonates. In the first two groups its values mostly lie above the enthalpies. On r²SCAN+rVV10's structures the four shares were 4, 8, 50 and 52% in HSE06-D3(BJ); 11, 10, 39 and 46% in rev-vdW-DF2; 43, 42, 41 and 53% in RPBE; 4, 5, 35 and 24% in ωB97M-V.", "Energies are electronic ones, extrapolated to no smearing, with no zero-point, thermal or entropy terms and no spin–orbit coupling. They hold for this slab and coverage, and the slab's size wasn't varied for this case.", "These are differences between minima. No barrier was calculated, nor any decomposition of the ligands, and each gas is the one written molecule, though some would condense or form larger ones."], "values": [{"quantity": "energy to take up the last ligand from its acid", "definition": "[the starting surface] + Hacnac → [the surface with 1 acnac on its La atom and 1 Cl fewer] + HCl", "eV": {"r²SCAN+rVV10": 0.02, "HSE06-D3(BJ)": 0.03, "rev-vdW-DF2": 0.04, "RPBE": 0.67, "ωB97M-V": -0.11}, "agreement": "The 4 methods with dispersion disagree on the sign, and span 0.15 eV."}, {"quantity": "energy for the atom to leave with its ligands", "definition": "[the surface with 1 acnac on its La atom and 1 Cl fewer] → [the surface without its La atom and 3 Cl] + LaCl₂(acnac)", "eV": {"r²SCAN+rVV10": 4.67, "HSE06-D3(BJ)": 4.81, "rev-vdW-DF2": 4.22, "RPBE": 1.46, "ωB97M-V": 5.2}, "agreement": "The 4 methods with dispersion agree on the sign, and span 0.98 eV, or 21% of r²SCAN+rVV10's value. RPBE, without dispersion, has the same sign as r²SCAN+rVV10."}, {"quantity": "energy for the atom to leave as its plain halide", "definition": "[the starting surface] → [the surface without its La atom and 3 Cl] + LaCl₃", "eV": {"r²SCAN+rVV10": 4.93, "HSE06-D3(BJ)": 5.1, "rev-vdW-DF2": 4.51, "RPBE": 2.21, "ωB97M-V": 5.44}, "agreement": "The 4 methods with dispersion agree on the sign, and span 0.93 eV, or 19% of r²SCAN+rVV10's value. RPBE, without dispersion, has the same sign as r²SCAN+rVV10."}, {"quantity": "energy of the whole removal from this site", "definition": "[the starting surface] + Hacnac → [the surface without its La atom and 3 Cl] + LaCl₂(acnac) + HCl", "eV": {"r²SCAN+rVV10": 4.69, "HSE06-D3(BJ)": 4.84, "rev-vdW-DF2": 4.26, "RPBE": 2.12, "ωB97M-V": 5.09}, "agreement": "The 4 methods with dispersion agree on the sign, and span 0.83 eV, or 18% of r²SCAN+rVV10's value. RPBE, without dispersion, has the same sign as r²SCAN+rVV10."}, {"quantity": "energy of the whole removal from the bulk crystal", "definition": "[one La atom's share of the bulk crystal] + Hacnac → LaCl₂(acnac) + HCl", "eV": {"r²SCAN+rVV10": 3.25, "HSE06-D3(BJ)": 3.39, "rev-vdW-DF2": 2.94, "RPBE": 1.41, "ωB97M-V": 3.45}, "agreement": "The 4 methods with dispersion agree on the sign, and span 0.51 eV, or 16% of r²SCAN+rVV10's value. RPBE, without dispersion, has the same sign as r²SCAN+rVV10."}], "states": {"about": "All of these are r²SCAN+rVV10's, unless a key names another method. An atom's number is its place in the cell, and a bonded neighbour is any atom within about 1.3 times the sum of the covalent radii. A slab's gap and edges are those of the whole thin slab at its k-points, surface states and underside included, so they aren't the material's own. Where a molecule has no bound empty level, its LUMO is a state of its box. The dipole is the whole cell's, and is positive where its positive end is on top. Numbers differ from state to state. Positions are those of the reacting atom, its ligands and their bonded neighbours, or of the atoms around a vacancy, with the vacuum along +z.", "each": [{"state": "the starting surface", "formula": "La₂₄Cl₇₂", "bonded_neighbours_Å": {"La22": "8 Cl at 2.87 to 3.00"}, "bonds_that_tie_it_to_the_surface_Å": {"La22": [2.87, 2.87, 2.89, 2.93, 2.95, 2.95, 3.0, 3.0]}, "bader_charges_e": {"La22": 2.14}, "gap_eV": {"r²SCAN+rVV10": 4.34, "HSE06-D3(BJ)": 5.71}, "band_edges_from_the_vacuum_eV": {"r²SCAN+rVV10": {"highest_filled": -8.01, "lowest_empty": -3.68}, "HSE06-D3(BJ)": {"highest_filled": -8.57, "lowest_empty": -2.87}}, "dipole_e_Å": -0.01, "positions_Å": "La22 11.19 1.09 16.20; Cl56 10.42 -1.09 14.37; Cl57 13.23 -1.09 16.48; Cl65 12.98 1.09 13.88; Cl75 10.42 3.28 14.37; Cl76 13.23 3.28 16.48; Cl77 8.31 1.09 15.90; Cl85 10.32 -1.09 17.85; Cl89 10.31 3.28 17.85"}, {"state": "the surface with 1 acnac on its La atom and 1 Cl fewer", "formula": "La₂₄C₅H₈NOCl₇₁", "other_starts_relaxed_by_dft_lie_higher_by_eV": [0.0, 0.0, 0.11], "bonded_neighbours_Å": {"La22": "O96 2.55, Cl56 2.89, Cl77 2.89, Cl88 2.90, Cl57 2.92, Cl65 2.94, Cl75 2.97, Cl76 3.02"}, "bonds_that_tie_it_to_the_surface_Å": {"La22": [2.89, 2.89, 2.9, 2.92, 2.94, 2.97, 3.02]}, "ligands'_bonds_to_metal_atoms_Å": ["acnac: O96–La14 2.56, O96–La22 2.55, N102–La14 2.45"], "rise_from_its_starting_place_Å": -0.04, "bader_charges_e": {"La22": 2.17, "O96": -1.29, "N102": -1.3, "sum over the ligands": -0.65}, "gap_eV": {"r²SCAN+rVV10": 3.24, "HSE06-D3(BJ)": 4.41}, "band_edges_from_the_vacuum_eV": {"r²SCAN+rVV10": {"highest_filled": -6.17, "lowest_empty": -2.93}, "HSE06-D3(BJ)": {"highest_filled": -6.61, "lowest_empty": -2.2}}, "dipole_e_Å": 0.82, "positions_Å": "La14 11.22 -3.20 16.36; La22 11.18 1.04 16.16; Cl56 10.43 -1.09 14.35; Cl57 13.28 -0.97 16.45; Cl65 12.98 1.11 13.83; Cl75 10.42 3.27 14.36; Cl76 13.21 3.25 16.46; Cl77 8.30 1.08 15.87; Cl88 10.31 3.22 17.86; O96 10.50 -1.02 17.49; C97 9.93 -1.17 18.67; C98 8.74 -0.30 18.94; C99 10.37 -2.04 19.65; C100 11.57 -2.82 19.66; C101 12.01 -3.31 21.01; N102 12.24 -3.12 18.59; H103 7.95 -0.53 18.22; H104 8.36 -0.45 19.95; H105 9.00 0.75 18.81; H106 9.81 -2.02 20.57; H107 11.25 -3.98 21.41; H108 12.95 -3.85 20.95; H109 12.11 -2.48 21.71; H110 13.09 -3.64 18.78"}, {"state": "Hacnac", "formula": "C₅H₉NO", "bonded_neighbours_Å": {"H1": "N8 1.02"}, "bader_charges_e": {"H1": 0.51, "O2": -1.21, "N8": -1.28}}, {"state": "HCl", "formula": "HCl", "bonded_neighbours_Å": {"H1": "Cl2 1.28"}, "bader_charges_e": {"H1": 0.29, "Cl2": -0.29}}, {"state": "the surface without its La atom and 3 Cl", "formula": "La₂₃Cl₆₉", "other_starts_relaxed_by_dft_lie_higher_by_eV": [0.01, 0.19, 0.56], "bonded_neighbours_Å": {"Cl55": "La13 2.77, La14 2.88", "Cl73": "La21 2.77, La20 2.88", "Cl63": "La17 2.80, La16 2.80", "Cl85": "La20 2.76, La16 2.98", "Cl81": "La14 2.76, La17 2.98", "La14": "Cl81 2.76, Cl54 2.85, Cl55 2.88, Cl59 2.89, Cl82 2.90, Cl56 2.90, Cl76 2.94", "La20": "Cl85 2.76, Cl61 2.85, Cl73 2.88, Cl84 2.89, Cl68 2.89, Cl70 2.90, Cl69 2.93", "La16": "9 Cl at 2.80 to 3.09"}, "gap_eV": {"r²SCAN+rVV10": 4.16, "HSE06-D3(BJ)": 5.48}, "dipole_e_Å": 0.16, "positions_Å": "La14 18.58 9.74 15.98; La16 22.20 16.32 14.21; La20 18.58 18.67 15.98; Cl55 17.50 12.23 15.02; Cl63 20.38 14.20 14.05; Cl73 17.50 16.18 15.02; Cl81 20.50 11.62 16.61; Cl85 20.50 16.79 16.61"}, {"state": "LaCl₂(acnac)", "formula": "LaC₅H₈NOCl₂", "bonded_neighbours_Å": {"La1": "O4 2.27, N10 2.47, Cl3 2.63, Cl2 2.63"}, "bader_charges_e": {"La1": 2.13, "Cl2": -0.74, "Cl3": -0.74, "O4": -1.27, "N10": -1.3}, "homo_lumo_gap_eV": {"r²SCAN+rVV10": 3.47, "HSE06-D3(BJ)": 4.28}, "positions_Å": "La1 8.16 11.06 10.73; Cl2 5.75 10.07 11.04; Cl3 9.11 12.87 12.38; O4 9.20 10.75 8.74; C5 10.04 9.96 8.17; C6 10.34 10.26 6.73; C7 10.66 8.90 8.81; C8 10.48 8.52 10.16; C9 11.28 7.33 10.62; N10 9.67 9.13 11.00; H11 10.73 11.27 6.65; H12 11.04 9.56 6.29; H13 9.40 10.24 6.16; H14 11.35 8.31 8.23; H15 12.34 7.50 10.44; H16 11.12 7.12 11.68; H17 11.00 6.45 10.04; H18 9.71 8.68 11.91"}, {"state": "LaCl₃", "formula": "LaCl₃", "bonded_neighbours_Å": {"La1": "Cl3 2.58, Cl4 2.58, Cl2 2.58"}, "bader_charges_e": {"La1": 2.07, "Cl4": -0.69}}]}, "run_times": ["r²SCAN+rVV10 relaxation in our DFT code, with the learned potential PET-MAD choosing the steps, 13 runs (92 to 110 atoms): 38 to 523 s each on 16 vCPUs (AMD EPYC, Intel Xeon).", "r²SCAN+rVV10 single point in our DFT code, with a search for lower electronic states, 13 runs (92 to 110 atoms): 76 to 355 s each on 16 vCPUs (AMD EPYC, Intel Xeon).", "search for low forms with the learned potential PET-MAD and D3(BJ), 5 runs (92 to 110 atoms): 737 to 2,035 s each on 16 vCPUs (AMD EPYC, Intel Xeon).", "search for low forms with the learned potential PET-MAD and D3(BJ) (96 atoms): 1,406 s on 32 vCPUs (AMD EPYC).", "rev-vdW-DF2 single point in our DFT code, with a search for lower electronic states, 4 runs (92 to 110 atoms): 58 to 300 s each on 16 vCPUs (AMD EPYC, Intel Xeon Platinum 8375C).", "RPBE single point in our DFT code, with a search for lower electronic states, 4 runs (92 to 110 atoms): 40 to 120 s each on 16 vCPUs (AMD EPYC, Intel Xeon).", "HSE06-D3(BJ) single point in our DFT code, with a search for lower electronic states, 3 runs (92 to 96 atoms): 18 to 22 s each on one H200.", "ωB97M-V single point in our DFT code, with a search for lower electronic states, 2 runs (96 to 110 atoms): 46 to 70 s each on one H100.", "HSE06-D3(BJ) single point in our DFT code, with a search for lower electronic states (110 atoms): 29 s on one H100.", "search for a molecule's low forms with the learned potential OrbMol-v2, 4 runs (2 to 18 atoms): 9 to 68 s each on 8 vCPUs (AMD EPYC, Intel Xeon).", "r²SCAN+rVV10 relaxation of a molecule in our DFT code, with the learned potential OrbMol-v2 choosing the steps, 4 runs (2 to 18 atoms): 13 to 91 s each on 16 vCPUs (AMD EPYC, Intel Xeon).", "r²SCAN+rVV10 single point of a molecule in our DFT code, with a search for lower electronic states, 3 runs (2 to 16 atoms): 37 to 53 s each on 8 vCPUs (AMD EPYC).", "rev-vdW-DF2 single point of a molecule in our DFT code, with a search for lower electronic states, 3 runs (2 to 16 atoms): 21 to 33 s each on 8 vCPUs (AMD EPYC).", "RPBE single point of a molecule in our DFT code, with a search for lower electronic states, 3 runs (2 to 16 atoms): 9 to 18 s each on 8 vCPUs (AMD EPYC).", "HSE06-D3(BJ) single point of a molecule in our DFT code, with a search for lower electronic states (16 atoms): 19 s on one H200.", "ωB97M-V single point of a molecule in our DFT code, with a search for lower electronic states (16 atoms): 20 s on one H200.", "HSE06-D3(BJ) single point of a molecule in our DFT code, with a search for lower electronic states, 2 runs (2 to 4 atoms): 17 to 31 s each on 8 vCPUs (AMD EPYC).", "ωB97M-V single point of a molecule in our DFT code, with a search for lower electronic states, 2 runs (2 to 4 atoms): 60 to 78 s each on 8 vCPUs (AMD EPYC).", "ωB97M-V single point in our DFT code, with a search for lower electronic states, 2 runs (92 atoms): 45 to 48 s each on one H200.", "r²SCAN+rVV10 single point of a molecule in our DFT code, with a search for lower electronic states (18 atoms): 120 s on 16 vCPUs (Intel Xeon).", "rev-vdW-DF2 single point of a molecule in our DFT code, with a search for lower electronic states (18 atoms): 33 s on 16 vCPUs (AMD EPYC).", "RPBE single point of a molecule in our DFT code, with a search for lower electronic states (18 atoms): 25 s on 16 vCPUs (AMD EPYC).", "HSE06-D3(BJ) single point of a molecule in our DFT code, with a search for lower electronic states (18 atoms): 13 s on one H100.", "ωB97M-V single point of a molecule in our DFT code, with a search for lower electronic states (18 atoms): 29 s on one H100.", "r²SCAN+rVV10 single point of the bulk crystal in our DFT code, with a search for lower electronic states (8 atoms): 7 s on 16 vCPUs (AMD EPYC).", "rev-vdW-DF2 single point of the bulk crystal in our DFT code, with a search for lower electronic states (8 atoms): 5 s on 16 vCPUs (AMD EPYC).", "RPBE single point of the bulk crystal in our DFT code, with a search for lower electronic states (8 atoms): 5 s on 16 vCPUs (AMD EPYC).", "HSE06-D3(BJ) single point of the bulk crystal in our DFT code, with a search for lower electronic states (8 atoms): 97 s on 16 vCPUs (AMD EPYC).", "ωB97M-V single point of the bulk crystal in our DFT code, with a search for lower electronic states (8 atoms): 18 s on one H200."]}